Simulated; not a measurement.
{"formula": "Ag5Cl7", "space_group": "P-1", "property": "plasma frequency and Fermi velocity", "method": {"name": "r²SCAN+rVV10", "program": "The DFT code and BoltzTraP2 26.3.1", "known_error": "In our tests on 28 metals, its plasma frequencies missed the measured ones by 13% in the median and were mostly too high, most of all in the magnets Fe and FeSn, at 1.7 and 2.6 times the measured."}, "notes": ["BoltzTraP2 interpolated the bands from 3566 irreducible k-points. The sums over the Fermi surface are at 300 K, without spin–orbit coupling. The plasma frequency is Drude's, unscreened. All electrons are taken to have one mean free path λ, which isn't calculated. Correlations that make electrons heavier are left out."], "caution": "The crystal's structure or ground state is in some doubt; see the notes after the results.", "values": {"plasma_frequency_eV": 1.94, "rms_fermi_velocity_1e5_m_per_s": 3.17, "resistivity_times_mean_free_path_1e-16_ohm_m2": 43.9, "lowest_plasma_frequency_eV": 0.2, "highest_plasma_frequency_eV": 3.08, "resistivity_times_mean_free_path_along_best_axis_1e-16_ohm_m2": 18.3, "resistivity_times_mean_free_path_along_worst_axis_1e-16_ohm_m2": null}, "structure": {"cell": {"a": 3.824, "b": 6.376, "c": 11.447, "alpha": 71.94, "beta": 79.01, "gamma": 80.02}, "sites": [["Ag", "1a", 0, 0, 0], ["Ag", "2i", 0.2095, 0.3782, 0.1785], ["Ag", "2i", 0.3142, 0.231, 0.5764], ["Cl", "1b", 0, 0, 0.5], ["Cl", "2i", 0.1833, 0.9543, 0.7857], ["Cl", "2i", 0.3644, 0.5054, 0.3602], ["Cl", "2i", 0.3474, 0.3205, 0.9431]], "relaxed_in": "r²SCAN+rVV10", "starting_structure": "a calculated one from the Alexandria database"}, "ground_state": {"method": "r²SCAN+rVV10", "program": "dft", "energy_above_hull_meV_per_atom": 5, "magnetic_order": "none"}, "notes_on_the_results": {"notes": ["The plasma frequency is 3.08 eV along c, 1.32 at 19° from [110] and 0.20 at 28° from [1−10], with a root mean square of 1.94. On their own k-mesh, these sums have 0.31 states per eV and atom at the Fermi level.", "The resistivity times λ is 18.3 × 10⁻¹⁶ Ω m² along c, 75.7 at 19° from [110] and 2200 at 28° from [1−10], with a harmonic mean of 43.9. A product of over 999 isn't given as a value, since it is only rough, and the k-mesh's noise can make it far too low.", "The remaining notes are on the crystal's structure and ground state.", "The crystal's relaxation moved far from the starting structure.", "By the formula's charges, there are holes on its Ag or its anions, which r²SCAN+rVV10 may spread too far. So the real crystal may have moments or a gap, as most other salts with such holes do in our calculations."]}, "run_times": {"this_property": ["r²SCAN+rVV10 single point with band energies, 11 runs (12 atoms, 180 k-points): from 11 s (bands at 162 k-points) to 83 s (bands at 892 k-points) on 16 vCPUs, summing to 5.4 min.", "BoltzTraP2, band interpolation and Boltzmann transport, 3 runs (12 atoms, 4 bands): from 3 s (162 irreducible k-points) to 9 s (1,218 irreducible k-points) on 4 vCPUs (AMD EPYC), summing to 16 s.", "BoltzTraP2, band interpolation and Boltzmann transport (12 atoms, 4 bands, 3,566 irreducible k-points): 23 s on 32 vCPUs (AMD EPYC).", "Together these used 1.7 vCPU-hours."]}}